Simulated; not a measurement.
{"formula": "HfZr3", "space_group": "Pmm2", "property": "plasma frequency and Fermi velocity", "method": {"name": "r²SCAN", "program": "The DFT code and BoltzTraP2 26.3.1", "known_error": "In our tests on 28 metals, its plasma frequencies missed the measured ones by 13% in the median and were mostly too high, most of all in the magnets Fe and FeSn, at 1.7 and 2.6 times the measured."}, "notes": ["BoltzTraP2 interpolated the bands from 360 irreducible k-points. The sums over the Fermi surface are at 300 K, without spin–orbit coupling. The plasma frequency is Drude's, unscreened. All electrons are taken to have one mean free path λ, which isn't calculated. Correlations that make electrons heavier are left out."], "structure": {"cell": {"a": 3.234, "b": 5.126, "c": 5.601}, "sites": [["Hf", "1a", 0, 0, 0], ["Zr", "1b", 0, 0.5, 0.3325], ["Zr", "1c", 0.5, 0, 0.5002], ["Zr", "1d", 0.5, 0.5, 0.8356]], "relaxed_in": "r²SCAN", "starting_structure": "a calculated one from the Alexandria database"}, "values": {"plasma_frequency_eV": 3.88, "rms_fermi_velocity_1e5_m_per_s": 4.43, "resistivity_times_mean_free_path_1e-16_ohm_m2": 15.5, "lowest_plasma_frequency_eV": 3.84, "highest_plasma_frequency_eV": 3.9, "resistivity_times_mean_free_path_along_best_axis_1e-16_ohm_m2": 13.7, "resistivity_times_mean_free_path_along_worst_axis_1e-16_ohm_m2": 16.9}, "ground_state": {"method": "r²SCAN", "program": "dft", "energy_above_hull_meV_per_atom": 35, "magnetic_order": "none"}, "notes_on_the_results": {"notes": ["The plasma frequency is 3.90 eV along b, 3.89 along c and 3.84 along a, with a root mean square of 3.88. On their own k-mesh, these sums have 0.68 states per eV and atom at the Fermi level.", "The resistivity times λ is 13.7 × 10⁻¹⁶ Ω m² along b, 16.3 along c and 16.9 along a, with a harmonic mean of 15.5."]}, "run_times": {"this_property": ["r²SCAN single point with band energies, 3 runs (4 atoms, 480 k-points): from 23 s (bands at 144 k-points) to 33 s (bands at 360 k-points) on 4 vCPUs (Intel Xeon), summing to 81 s.", "BoltzTraP2, band interpolation and Boltzmann transport, 2 runs (4 atoms, 6 bands): 5 s (144 irreducible k-points) and 5 s (360 irreducible k-points) on 4 vCPUs (AMD EPYC).", "Together these used 6.1 vCPU-minutes."]}}